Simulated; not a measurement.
{"formula": "LaPtCuSn2", "space_group": "P2_1/m", "property": "electric field gradients and quadrupole couplings", "method": {"name": "r²SCAN", "program": "dft", "known_error": "These runs use's own PAW data, which differ from the ground state's."}, "notes": ["The gradients are for atoms at rest. Vzz is the tensor's principal value of largest size. A coupling is the size of eQVzz/h, for the isotope's tabulated quadrupole moment Q (Stone, IAEA, INDC(NDS)-0833, 2021). A site's number counts its element's sites in the structure's order.", "Spin–orbit coupling is left out, which can move the gradients at and beside Pt and Sn. In our tests it moved some heavy elements' by next to nothing, and Bi's in Bi₂Se₃ by over half.", "We haven't compared a gradient at Pt with measurement, so the known error doesn't cover it."], "caution": "Some of these results are doubtful; see the notes after them.", "values": {"sites": {"La": {"Vzz_1e21_V_per_m2": 7.22, "asymmetry": 0.02, "isotope": "139La", "quadrupole_coupling_size_MHz": 35.9, "highest_NQR_line_MHz": 7.7}, "Pt": {"Vzz_1e21_V_per_m2": -4.15, "asymmetry": 0.23, "Vzz_axis": "along c (towards a neighbouring Sn)"}, "Cu": {"Vzz_1e21_V_per_m2": -1.72, "asymmetry": 0.2, "isotope": "63Cu", "quadrupole_coupling_size_MHz": 9.13, "highest_NQR_line_MHz": 4.6}, "Sn1": {"Vzz_1e21_V_per_m2": 3.65, "asymmetry": 0.48}, "Sn2": {"Vzz_1e21_V_per_m2": -11.3, "asymmetry": 0.06}}}, "structure": {"cell": {"a": 4.535, "b": 4.514, "c": 10.821, "beta": 90.84}, "sites": [["La", "2e", 0.2386, 0.25, 0.2407], ["Pt", "2e", 0.2524, 0.25, 0.633], ["Cu", "2e", 0.7888, 0.25, 1.0001], ["Sn", "2e", 0.279, 0.25, 0.8779], ["Sn", "2e", 0.7487, 0.25, 0.5004]], "relaxed_in": "r²SCAN", "starting_structure": "a calculated one from the Open Quantum Materials Database"}, "ground_state": {"method": "r²SCAN", "program": "dft", "energy_above_hull_meV_per_atom": 1, "magnetic_order": "none"}, "notes_on_the_results": {"notes": ["At Pt, a coarser mesh of k-points changes the gradient by 11%.", "By Löwdin's projections in the DFT code, Pt's d orbitals hold 9.06 electrons, and dxy + dx²−y² − (dxz + dyz)/2 − dz² is −0.05, with z along the axis of Vzz. These counts move charge from anions to cations, so they compare only between sites with like neighbours, and to about 0.03 electron. A positive imbalance makes Vzz more positive, but uneven p orbitals, which aren't counted, often outweigh it.", "The gradient at Pt is what is left of large parts that cancel.", "At La, Cu, Sn1 and Sn2, a coarser mesh of k-points may change the gradient by up to a quarter, or by 0.04 × 10²¹ V/m² where it is small."]}, "run_times": {"this_property": ["r²SCAN single point with electric field gradients (10 atoms, 1,728 k-points): 92 s on 16 vCPUs (Intel Xeon).", "r²SCAN single point with electric field gradients on a coarser k-mesh as a check (10 atoms, 800 k-points): 2.6 min on 4 vCPUs (Intel Xeon).", "r²SCAN single point (10 atoms, 384 k-points): 21 s on 16 vCPUs (AMD EPYC).", "Together these used 41 vCPU-minutes."]}}